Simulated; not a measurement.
{"formula": "Sr2Pd2Bi3", "space_group": "Cmcm", "property": "optical response and colour of a metal", "method": {"name": "r²SCAN+rVV10", "program": "dft", "known_error": "In our tests on 21 metals, its reflectance near 633 nm missed the measured one by 4 percentage points in the median, but by 19 to 28 in copper, TiN and AuAl₂, and in an earlier test by 38 in VN."}, "notes": ["The spectrum is that of independent particles, without local fields or spin–orbit coupling. The free electrons' damping isn't calculated, but taken as 0.1 eV. The transitions between bands are smeared by 0.1 eV, and their lifetimes, which would smooth peaks and dips, are left out.", "A reflectance is a flat surface's at normal incidence, and the colour is that of its mirror reflection in daylight. They and ε are means over polarisations. The film is free-standing and has that mean ε, and the sunlight is AM1.5G. The sphere is far smaller than the wavelength, and a value for a range is a mean over photon energy.", "The lowest plasmon is taken as the first energy at which ε₁ rises through zero with an ε₂ under 2, or under 5 if that zero is sharp. The strongest peak of energy loss can lie far higher. Over 8 eV ε₁ often grazes zero, so the plasmon can be many eV wide, and another zero could have counted. Its energy hasn't been tested against measurement."], "structure": {"cell": {"a": 4.851, "b": 21.505, "c": 7.374}, "sites": [["Sr", "4c", 0, 0.0307, 0.25], ["Sr", "4c", 0, 0.8366, 0.25], ["Pd", "8f", 0, 0.2924, 0.5482], ["Bi", "4c", 0, 0.2141, 0.25], ["Bi", "8f", 0, 0.4211, 0.0342]], "relaxed_in": "r²SCAN+rVV10", "starting_structure": "a calculated one from the Alexandria database"}, "values": {"unscreened_plasma_energy_of_free_electrons_eV": 2.72, "least_unscreened_plasma_energy_over_polarisations_eV": 1.98, "polarisation_of_plasmon_and_onset": "along a", "lowest_plasmon_eV": 12.22, "interband_onset_eV": null, "reflectance_percent": {"450 nm": 42, "550 nm": 50, "633 nm": 52, "650 nm": 52}, "permittivity_at_633_nm": {"ε1": -3.9, "ε2": 13}, "interband_ε2": {"0.5 eV": 41, "0.75 eV": 42, "1 eV": 30, "1.25 eV": 30, "1.5 eV": 27, "2 eV": 13, "3 eV": 8.6, "5 eV": 5.9}, "plasmonic_quality_−ε1/ε2_at_633_nm": 0.29, "colour_CIELAB": {"L*": 76, "a*": 2, "b*": 8, "C*": 8}, "sunlight_absorbed_by_an_opaque_piece_percent": 46, "daylight_through_a_10_nm_film_percent": 38, "width_of_hyperbolic_range_eV": 0.0, "absorption_of_a_small_sphere_in_water_um2_per_um3": {"400 to 700 nm": 21, "700 to 1350 nm": 6.9}, "mean_interband_ε2_from_800_to_2500_nm": 34}, "ground_state": {"method": "r²SCAN+rVV10", "program": "dft", "energy_above_hull_meV_per_atom": 45, "magnetic_order": "none"}, "notes_on_the_results": {"notes": ["The free electrons' plasma energy is 2.72 eV (3.0 along a, 2.0 along b and 3.0 along c). The plasmon is given for light polarised along a, where the crystal conducts best. That polarisation's ε₁ first rises through zero at 1.59 eV, but with an ε₂ of 8.1 that is too damped to count as a plasmon. The lowest zero that is sharp, or has little loss, is the plasmon at 12.22 eV.", "For light polarised along a, the ε₂ of the transitions between bands is already over 1 at 0.3 eV, the lowest energy that is looked at, so no onset is given. A clear window, in which it stays under 1 just above the plasmon, is looked for only where the plasmon lies under 5 eV.", "At 633 nm, by axis, ε is 4.5 + 7.7i along a, −13 + 15i along b and −3.0 + 18i along c. Depending on the polarisation, it reflects 31% along a, 70% along b and 55% along c, a contrast of 39 points.", "The absorption of a small sphere of it in water has no strong, clear peak between 0.5 and 5 eV, but rises to 81 μm² per μm³ by 5 eV. The sphere's plasmon needs ε₁ near −3.5 and a small ε₂.", "From 1.59 eV to 3.37 eV, ε₁ is negative for one polarisation and positive for another, and that is the widest of several such stretches. But to count as hyperbolic it has to be larger in size than ε₂ in both, and no such range is 0.05 eV wide. Within that stretch it comes nearest at 2.04 eV, where ε is 5.1 + 8.0i along a, −12 + 12i along b and −3.7 + 17i along c."]}, "run_times": {"this_property": ["r²SCAN+rVV10 single point with independent-particle optics (14 atoms, 162 k-points, 247 bands, k·p interpolation between the k-points): 65 s on 16 vCPUs (AMD EPYC)."]}}